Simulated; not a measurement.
{"formula": "Na2ZnSi2O6", "space_group": "Fdd2", "property": "dielectric response", "method": {"name": "r²SCAN perturbation theory, at 0 K", "program": "dft", "known_error": "In our tests against measurements, in r²SCAN, electronic permittivities of main-group and closed-shell compounds were typically 4% too high (65 crystals), and static ones under 20 were 4% off (85, mostly measured at room temperature)."}, "notes": ["The indices and the reflectance, at normal incidence, hold well below the gap and above the vibrations, and the polarisability is by Clausius and Mossotti's relation. A single permittivity is a mean over directions, and the single index and the reflectance follow from the mean electronic permittivity. The principal indices are listed lowest first, and the birefringence is their spread.", "Tensors have x along a and y in the plane of a and b, and a Born tensor is that of the atom at its site's listed position, with a row for each direction of the field. An element's sites are numbered in the structure's order.", "The listed frequencies are harmonic, at Γ and transverse, with each degenerate set given once. Stability away from Γ wasn't calculated.", "The static permittivity is for a cell that keeps its shape, so it leaves out any part from a piezoelectric strain.", "The remaining notes are on the crystal's structure and ground state.", "The gap in r²SCAN is typically 20 to 30% too narrow, by our tests."], "structure": {"cell": {"a": 7.11, "b": 21.394, "c": 7.393}, "sites": [["Na", "16b", 0.0178, 0.1726, 0], ["Zn", "8a", 0, 0, 0.0242], ["Si", "16b", 0.0357, 0.1668, 0.548], ["O", "16b", 0.0275, 0.2677, 0.1326], ["O", "16b", 0.0473, 0.4216, 0.6524], ["O", "16b", 0.0963, 0.1184, 0.7143]], "relaxed_in": "r²SCAN", "starting_structure": "a measured one from the Crystallography Open Database"}, "values": {"static_permittivity": 5.86, "electronic_permittivity": 2.5, "ionic_permittivity": 3.36, "refractive_index": 1.58, "principal_refractive_indices": [1.579, 1.581, 1.586], "birefringence": 0.008, "reflectance_below_the_gap": 0.051, "electronic_polarisability_Å3_per_formula_unit": 11.2, "static_permittivity_tensor": [[5.66, 0, 0], [0, 4.89, 0], [0, 0, 7.03]], "electronic_permittivity_tensor": [[2.5, 0, 0], [0, 2.49, 0], [0, 0, 2.52]], "born_charges_e": [{"site": "Na", "mean": 1.08, "tensor": [[1.09, -0.02, 0.02], [-0.03, 1.06, 0.01], [0.02, 0.01, 1.08]]}, {"site": "Zn", "mean": 1.99, "tensor": [[1.99, -0.14, 0], [0.2, 2.04, 0], [0, 0, 1.93]]}, {"site": "Si", "mean": 3.07, "tensor": [[3.06, -0.33, 0.04], [0.33, 3.04, -0.18], [0.01, 0.22, 3.13]]}, {"site": "O1", "mean": -1.67, "tensor": [[-1.61, 0.39, -0.43], [0.33, -1.85, 0.32], [-0.44, 0.39, -1.56]]}, {"site": "O2", "mean": -1.68, "tensor": [[-1.69, 0.13, -0.48], [0.24, -1.59, 0.34], [-0.5, 0.24, -1.75]]}, {"site": "O3", "mean": -1.79, "tensor": [[-1.84, 0.6, -0.5], [0.55, -1.68, 0.64], [-0.49, 0.69, -1.86]]}], "infrared_active_frequencies_cm-1": [79, 86, 91, 112, 126, 141, 148, 151, 152, 169, 189, 190, 211, 232, 235, 235, 243, 251, 255, 269, 281, 287, 337, 375, 383, 404, 405, 405, 437, 439, 462, 485, 534, 557, 567, 646, 647, 696, 899, 899, 907, 974, 981, 1000, 1014, 1020, 1040], "permittivity_that_each_adds": [0.03, 0.01, 0.07, 0.12, 0.44, 0.01, 0.01, 0.01, 0.1, 0.24, 0.12, 0.02, 0.0, 0.01, 0.04, 0.05, 0.12, 0.23, 0.16, 0.06, 0.08, 0.02, 0.13, 0.01, 0.02, 0.1, 0.0, 0.07, 0.15, 0.15, 0.0, 0.02, 0.16, 0.0, 0.0, 0.04, 0.02, 0.01, 0.07, 0.1, 0.06, 0.06, 0.05, 0.07, 0.03, 0.04, 0.03], "other_optical_frequencies_cm-1": [102, 143, 164, 202, 219, 240, 273, 343, 407, 455, 485, 575, 698, 931, 1003, 1076], "highest_polar_longitudinal_frequency_cm-1": 1093}, "ground_state": {"method": "r²SCAN", "program": "dft", "energy_above_hull_meV_per_atom": 0, "magnetic_order": "none"}, "notes_on_the_results": {"notes": ["Of the 3.36 that the ions add to the mean permittivity, 0.44 comes from the vibration at 126 cm⁻¹ (kinetic energy 59% O, 31% Na and 10% Si). The lowest vibration that adds 0.1 or more is at 112 cm⁻¹ (53% O, 30% Si and 13% Zn), and adds 0.12. The polar vibrations' mean frequency, weighted by what each adds and taken over inverse squares, is 202 cm⁻¹. That leaves out those under 91 cm⁻¹, which together add only 0.04.", "The lowest optical vibration's kinetic energy is 65% O and 27% Na, and the highest one's 70% O and 30% Si."]}, "run_times": {"this_property": ["r²SCAN DFPT Γ-point phonons, permittivity and Born charges with their ground state (22 atoms, 48 k-points, further k-points of its own for the field's response): 3.9 min on 4 vCPUs (Intel Xeon 6975P-C)."]}}